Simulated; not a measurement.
{"formula": "Ag3AuSe2", "space_group": "I4_132", "property": "spin–orbit splittings at the band edges", "method": {"name": "r²SCAN with spin–orbit coupling", "program": "dft", "known_error": "In our tests on 11 semiconductors with no atom heavier than tellurium, r²SCAN's split-off energies were typically 5% under the measured ones (in Carrier and Wei, arXiv:cond-mat/0403409), while its gaps are usually too narrow, and its spin splittings have had only one test against measurement (Sakano et al., arXiv:1205.3005)."}, "notes": ["The bands, and so the gap, were made self-consistent with spin–orbit coupling, with no atom moved.", "Coordinates of k are in the reciprocal axes of the conventional cell.", "The remaining notes are on the crystal's structure and ground state.", "r²SCAN puts Cu's and Ag's filled d levels too high, so such a compound's gap is typically 0.6 to 1.1 eV too narrow, and can close."], "caution": "Some of these results are doubtful; see the notes after them.", "structure": {"cell": {"a": 10.036}, "sites": [["Ag", "24f", 0.3708, 0, 0.25], ["Au", "8a", 0.125, 0.125, 0.125], ["Se", "16e", 0.2675, 0.2675, 0.2675]], "relaxed_in": "r²SCAN", "starting_structure": "a measured one from the Crystallography Open Database"}, "values": {"r²SCAN_gap_without_the_coupling_eV": 0.43, "r²SCAN_gap_with_the_coupling_eV": 0.44, "valence_top_at": "near k = (0.08, 0, 0)", "conduction_bottom_at": "Γ", "valence_spin_splitting_meV": 28, "conduction_spin_splitting_meV": 0, "conduction_spin_splitting_coefficient_α_eV_Å": 0.08}, "measured": ["Measured: band gap 0.9 eV (powder, diffuse reflectance)."], "ground_state": {"method": "r²SCAN", "program": "dft", "energy_above_hull_meV_per_atom": 0, "magnetic_order": "none"}, "notes_on_the_results": {"notes": ["r²SCAN's gap with the coupling, 0.44 eV, is well under HSE06's with spin–orbit coupling, 0.91, which can make the spin splittings many times too large.", "Without the coupling, neither edge is a threefold level that lies clear of the other bands, so no split-off energy is given.", "Spins at the valence edge: the band's two branches lie 28 meV apart. The edge lies 0.052 Å⁻¹ from Γ, where time reversal makes them meet, and 11 meV higher than the band there. At Γ the level is fourfold, or nearly, so no one linear coefficient describes it. In the directions that were tried, a step of 0.004 Å⁻¹ parts the two levels nearest the gap as an α of up to 0.17 eV Å would, which doesn't count.", "Spins at the conduction edge: the band's two branches lie within 1 meV of each other. Near Γ they part by 2αk, with a linear coefficient α of 0.08 eV Å in every direction. The spins point towards the point or away from it, in a radial pattern. Their component along any one axis makes up at most 33% of their squared length, with each direction of k weighted by its splitting squared. Rashba's pattern makes up 0% of the spins' squared length, with the same weights.", "The remaining notes are on the crystal's structure and ground state.", "The ground state's band edges weren't searched for again with spin–orbit coupling, so its gap with that may be too wide."]}, "run_times": {"this_property": ["r²SCAN+SOC single point with band energies (24 atoms, 3×3×3 k-mesh, with a search for the band edges over many further k-points): 1.8 min on 16 vCPUs (AMD EPYC)."]}}